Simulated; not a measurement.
{"formula": "Cu2GaAlS4", "space_group": "I-4", "property": "lattice thermal conductivity", "of": {"temperature_K": 600}, "method": {"name": "the phonons' Boltzmann equation with three-phonon, four-phonon and isotope scattering, and wave-like tunnelling between branches, on forces from r²SCAN", "program": "The DFT code, phono3py 4.13 and FourPhonon 1.3, with our own scripts for the force constants", "known_error": "In our test of r²SCAN near 300 K on 7 crystals with such strongly damped phonons, it was typically a factor of 1.4 from the measured value, and mostly too low."}, "notes": ["Ga and Al are ordered here on sites with like surroundings, over which a real sample may mix them at random. The conductivity is the ordered model's. Scattering by disorder is left out, so the disordered alloy's may be several times lower, above all where it mixes unlike masses.", "The conductivity is a mean over directions, for the perfect lattice as it is at 0 K, whether or not that survives to this temperature.", "The force constants were fitted to the forces in 178 randomly displaced supercells, with Born charges found by perturbation theory with r²SCAN.", "The strongest bonds set the cubic forces' share, which says little of a loosely held atom.", "The carriers' medians are weighted by the heat that each mode carries, and that of the free path needn't be the product of the other two. These medians follow whichever modes still carry the heat, so more scattering can raise them.", "Branches are counted from the lowest at each wavevector.", "The phonons' mesh has 1,210 wavevectors, and a listed mode's share of the heat is that of all its equivalent wavevectors together. The modes nearest Γ also stand for the longer waves that the mesh misses, so their shares, and those of the lowest frequencies, depend on the mesh. The four-phonon rates are sampled at random, so the lifetime and share of a mode that is scattered mostly that way can be far off.", "Tunnelling between branches is in the conductivity, and is left out of the shares of the heat and of the medians.", "The grains' walls are taken to scatter every phonon.", "An element's sites are numbered in the order in which the structure lists them.", "Wavevectors q are in the reciprocal axes of the conventional cell.", "The remaining notes are on the crystal's structure and ground state.", "r²SCAN puts Cu's and Ag's filled d levels too high, so such a compound's gap is typically 0.6 to 1.1 eV too narrow, and can close."], "caution": "Some of these results are doubtful; see the notes after them.", "structure": {"cell": {"a": 5.308, "c": 10.49}, "sites": [["Cu", "2a", 0, 0, 0], ["Cu", "2c", 0, 0.5, 0.25], ["Ga", "2b", 0, 0, 0.5], ["Al", "2d", 0, 0.5, 0.75], ["S", "8g", 0.2466, 0.2521, 0.626]], "relaxed_in": "r²SCAN", "starting_structure": "a calculated one from the Materials Project"}, "values": {"conductivity_W_per_m_K": 3.6, "conductivity_by_axis_W_per_m_K": {"a": 3.6, "b": 3.6, "c": 3.5}, "isotopically_pure_conductivity_W_per_m_K": 3.6, "conductivity_in_100_nm_grains_W_per_m_K": 1.8, "frequency_below_which_heat_is_carried_in_100_nm_grains_cm-1": {"50%": 47, "90%": 81}, "percent_of_heat_by_the_lowest_three_branches_in_100_nm_grains": 90, "lattice_thermal_diffusivity_mm2_per_s": 1.6, "isochoric_heat_capacity_MJ_per_m3_K": 2.17, "heat_carriers": {"median_free_path_nm": 120, "median_speed_km_per_s": 3.1, "median_lifetime_ps": 38, "percent_of_heat_capacity_that_carries_half_the_heat": 0.23}, "frequency_below_which_heat_is_carried_cm-1": {"50%": 35, "90%": 63}, "percent_of_heat_by_frequency_cm-1": {"0 to 20": 7, "20 to 30": 24, "30 to 40": 30, "40 to 50": 12, "50 to 60": 13, "60 to 70": 6, "70 to 80": 2, "over 80": 5}, "percent_of_heat_by_branch": {"1": 42, "2": 36, "3": 17, "4": 0, "5": 1, "6": 0, "7 to 24": 3}, "modes_that_carry_the_most_heat": [{"branch": 2, "at": "q = (1/11, 0, 0)", "equivalent_wavevectors": 4, "frequency_cm-1": 21, "speed_km_per_s": 3.5, "lifetime_ps": 140, "percent_of_heat": 8.1}, {"branch": 3, "at": "q = (1/11, 0, 0)", "equivalent_wavevectors": 4, "frequency_cm-1": 31, "speed_km_per_s": 5.4, "lifetime_ps": 44, "percent_of_heat": 6.0}, {"branch": 1, "at": "q = (1/11, 0, 0)", "equivalent_wavevectors": 4, "frequency_cm-1": 19, "speed_km_per_s": 3.4, "lifetime_ps": 90, "percent_of_heat": 5.1}, {"branch": 2, "at": "q = (1/11, 0, 1/5)", "equivalent_wavevectors": 8, "frequency_cm-1": 31, "speed_km_per_s": 3.5, "lifetime_ps": 47, "percent_of_heat": 5.0}, {"branch": 1, "at": "q = (1/11, 0, 1/5)", "equivalent_wavevectors": 8, "frequency_cm-1": 20, "speed_km_per_s": 2.4, "lifetime_ps": 100, "percent_of_heat": 5.0}, {"branch": 3, "at": "q = (1/11, 0, 1/5)", "equivalent_wavevectors": 8, "frequency_cm-1": 50, "speed_km_per_s": 5.4, "lifetime_ps": 13, "percent_of_heat": 3.3}, {"branch": 2, "at": "q = (1/11, 1/11, 1/5)", "equivalent_wavevectors": 8, "frequency_cm-1": 28, "speed_km_per_s": 2.8, "lifetime_ps": 54, "percent_of_heat": 3.3}, {"branch": 1, "at": "q = (1/11, 1/11, 1/5)", "equivalent_wavevectors": 8, "frequency_cm-1": 28, "speed_km_per_s": 2.7, "lifetime_ps": 56, "percent_of_heat": 3.2}], "heat_capacity_weighted_anharmonic_linewidth_percent_of_frequency": 5.9, "cubic_forces_at_classical_thermal_displacements_percent_of_harmonic": 28, "four_phonon_percent_of_heat_carrying_phonons_scattering": 23, "tunnelling_percent_of_conductivity": 6}, "ground_state": {"method": "r²SCAN", "program": "dft", "energy_above_hull_meV_per_atom": 1, "magnetic_order": "none"}, "notes_on_the_results": {"notes": ["The conductivity would be 30% higher without four-phonon scattering, and unchanged in the relaxation-time approximation.", "Our own correction for the longest sound waves, which phono3py's mesh samples poorly, gives 19% of the conductivity.", "Tunnelling isn't calculated again for the mean values without four-phonon scattering, with one isotope of each element and in grains, but is held at 0.20 W/(m K).", "By the fitted force constants, the lowest optical mode at Γ is 83 cm⁻¹, moving the atoms mostly perpendicular to c, with 78% of its kinetic energy on Cu (44% on Cu2 and 34% on Cu1) and 15% on S; and the lowest mode of the waves that double the cell, at q = (1/2, 1/2, 0), is 68 cm⁻¹, with 73% of its kinetic energy on Cu (42% on Cu2 and 31% on Cu1) and 20% on S.", "At 600 K its phonons are strongly damped. Heat then also shifts their frequencies, which is left out, and can change the value by a third or more.", "A separate calculation of its harmonic spectrum, by frozen waves, found no imaginary mode at its own wavevectors."]}, "run_times": {"this_property": ["Drawing of randomly displaced supercells: 1 s on 4 vCPUs (AMD EPYC).", "r²SCAN single point, 52 runs: from 7 s (24 atoms, 32 k-points) to 15 s (40 atoms, 12 k-points) on 16 vCPUs, summing to 8.9 min.", "r²SCAN single point, 130 runs: from 9 s (24 atoms, 12 k-points) to 28 s (32 atoms, 12 k-points) on 4 vCPUs (AMD EPYC), summing to 39 min.", "r²SCAN DFPT permittivity and Born charges with their ground state (8 atoms, 5×5×5 k-mesh, further k-points of its own for the field's response): 34 s on 4 vCPUs (AMD EPYC 9R45).", "phono3py and FourPhonon, phonon Boltzmann transport with three-phonon scattering and randomly sampled four-phonon processes, after a fit of force constants to given forces (8 atoms, 1,210 three-phonon q-points): 3.1 min on 16 vCPUs (Intel Xeon).", "Together these used 5.9 vCPU-hours."]}}